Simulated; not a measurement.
{"fragment": "Al(N(CH3)2)F", "formula": "AlC2H6NF", "face": "Al₃Ta(110)", "about": "Part of a network of reactions for the thermal atomic layer deposition of Al3Ta on itself. The slab was cut from the crystal at rev-vdW-DF2's lattice (a = 3.846, c = 8.550 Å), and is 8.1 Å thick, with its lowest 57% of atoms held and Al outermost. In rev-vdW-DF2 it had the lowest surface energy of 23 endings of 9 low-index faces that aren't polar, each in its smallest cell, at chemical potentials midway between those of the film's equilibria with its two neighbouring solids. In rev-vdW-DF2's tests of this slab with Cl, CO and an adatom, a finer k-mesh than the energies' moved an energy of adsorption by up to 0.01 eV (0.7%), a wider cell (where the site was the same) by 0.01 eV (0.6%), and more held layers by 0.04 eV (2.3%), where the percentages are of those energies' mean size.", "method": "Plane-wave PAW DFT. rev-vdW-DF2 made the structures and vibrations, from starts that learned potentials proposed, and r²SCAN+rVV10, optB88-vdW and RPBE are single points on those structures. optB88-vdW is close kin to rev-vdW-DF2, so their agreement shows little, and RPBE has no dispersion, so it binds large fragments too weakly. A star marks what is adsorbed. Each fragment is alone in its cell on a clean face, where a film that grows is crowded and rough. Energies are electronic, with no zero-point energy unless they say so. The slab is Al66Ta18, with its lowest 48 atoms held, in a cell of 1.40 nm² by 25 Å, with a dipole correction. Its k-mesh is 2×2 shifted for structures and 3×3 for energies, which are extrapolated from a Gaussian smearing of 0.2 eV. Each energy had a search for lower electronic states. rev-vdW-DF2's also tested for a magnet, and the other methods have spin only where it found one. Free molecules and solids were relaxed in rev-vdW-DF2 too, in cells and meshes of their own, and each method has one cutoff for them and the slab. Atoms count as bonded within 1.22 times the sum of their covalent radii plus 0.1 Å, and hollows of different stacking aren't told apart. Wavenumbers are with the slab held still, so by the reduced mass the stretch of a bond to one of its atoms is too low, by up to about half where that atom is much the lighter.", "search": "The learned potential PET-MAD relaxed 112 starts, which were made by docking it at random sites. It then tried 96 changes to the lowest. Another learned potential relaxed 144 more starts. DFT relaxed 3 of the proposed structures.", "known_errors": ["Against 9 binding energies of H, O and small molecules on Ru, Rh and Ir, derived from measurements, the mean absolute error was 0.33 eV (29% of the mean size) in rev-vdW-DF2, 0.49 (43%) in r²SCAN+rVV10, 0.33 (29%) in optB88-vdW and 0.29 (25%) in RPBE. In rev-vdW-DF2, all of them were too strong. RPBE's error is mostly that of NH₃ and two alkanes, which it binds too weakly or not at all. In rev-vdW-DF2, 7 differences between them of over 0.2 eV (0.61 on average) were 25% off, and 100% had the right sign. So rev-vdW-DF2 missed our pass mark (0.2 eV and 25%, with differences under 50% off and 85% right in sign). Trends between faces are barely tested. No measured case had a halogen, a precursor or a large ligand, or was on Mo or a compound.", "In all 26 whole reactions that were checked against tabulated enthalpies (of metal halides, carbonyls and RuO₄), all four methods put the way from the gaseous precursor to the film too far uphill, by a mean 1.6 to 1.9 eV a molecule (47% to 57% of the mean size). Their spread doesn't show this error, and how it's shared among the steps is unknown.", "A random 75 early fragments were searched again, about three times as hard and from another seed. In rev-vdW-DF2 that found a state over 0.1 eV lower (3% of a mean formation energy) in 6 of them, by at most 0.8 eV. The larger ones among them had had about 50 to 65 starts on PET-MAD, where later ones have 112."], "formation_energy_eV": {"reaction": "Al(solid) + 2 CH4(g) + NH3(g) + HF(g) → Al(N(CH3)2)F* + 3 H2(g)", "rev-vdW-DF2": -1.26, "r²SCAN+rVV10": -1.17, "optB88-vdW": -1.49, "RPBE": 0.01, "range": "1.50 eV, 153% of their mean size (0.32 eV without RPBE)", "signs": "too near zero to tell"}, "in_rev-vdW-DF2": {"bonded": "Al to 4 Al and 1 Ta; N to 1 Al", "bonds_to_the_slab_Å": {"Al1–Ta(s)": [2.65], "Al1–Al(s)": [2.77, 2.87, 3.07, 3.11], "N6–Al(s)": [2.03]}, "own_bonds_Å": {"Al1–N6": 1.95, "C2–N6": 1.48, "N6–C7": 1.48, "Al1–F11": 1.69}, "bader_charge_e": -0.34, "bader_charges_e": {"Al1": 1.45, "C2": 0.28, "N6": -1.5, "C7": 0.29, "F11": -0.89}, "work_function_eV": {"clean": 4.01, "with_it": 3.88}, "d_band_centre_of_the_bonded_atoms_when_clean_eV": 0.47, "largest_move_of_a_slab_atom_Å": 0.19, "poses_and_their_eV_above_it_on_the_structures_mesh": [["Al to 4 Al and 1 Ta; N to 1 Al", 0.0], ["Al to 4 Al and 1 Ta; N to 1 Al; F to 1 Al", 0.42]], "structure_Å": "Al1 0.00 0.00 1.42; C2 -2.41 -0.88 2.73; H3 -2.16 -0.44 3.71; H4 -3.16 -1.68 2.88; H5 -2.87 -0.09 2.11; N6 -1.19 -1.40 2.07; C7 -0.57 -2.41 2.96; H8 0.35 -2.80 2.50; H9 -1.26 -3.26 3.12; H10 -0.31 -1.97 3.94; F11 0.73 0.68 2.79; Ta(s) 0.04 0.18 -1.22; Al(s) -1.36 2.35 0.00; Al(s) 1.44 -1.99 -0.07; Al(s) 1.42 2.36 -0.03; Al(s) -1.42 -2.02 0.16"}, "run_times": ["a search for a fragment's poses with the learned potential PET-MAD (95 atoms): 724 s on 16 vCPUs (Intel Xeon).", "relaxations with a learned potential, and not DFT (95 atoms): 37 s on one shared H100.", "rev-vdW-DF2 relaxation of a slab, 4 runs (84 to 95 atoms): 35 to 351 s each on 16 vCPUs (AMD EPYC, Intel Xeon).", "rev-vdW-DF2 single point on a slab, with a search for lower electronic states, 3 runs (84 to 95 atoms): 18 to 327 s each on 16 vCPUs (AMD EPYC).", "r²SCAN+rVV10 single point on a slab, with a search for lower electronic states, 2 runs (84 to 95 atoms): 126 to 254 s each on 16 vCPUs (AMD EPYC).", "optB88-vdW single point on a slab, with a search for lower electronic states, 2 runs (84 to 95 atoms): 29 to 88 s each on 16 vCPUs (AMD EPYC).", "RPBE single point on a slab, with a search for lower electronic states, 2 runs (84 to 95 atoms): 28 to 62 s each on 16 vCPUs (AMD EPYC, Intel Xeon).", "rev-vdW-DF2 force constants of an adsorbate by finite differences in the DFT code, 2 runs (95 atoms): 565 to 644 s each on 16 vCPUs (AMD EPYC)."]}